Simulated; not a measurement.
{"formula": "C13H14FIN2", "space_group": "P-1", "property": "orbital make-up of the electronic states", "method": {"name": "r²SCAN+rVV10, with Löwdin's projections of the states", "program": "our DFT code", "known_error": "In our tests on 61 crystals, our DFT code and VASP agreed within 0.05 eV on a centre and 1 point on a share nine times in ten, but another choice of orbitals often changes a share by 10 to 60% of itself, and typically moves a centre by 0.1 eV, or by 0.3 for an early metal's d and 0.7 for a metal's p."}, "notes": ["Our DFT code projects the states on free atoms' orbitals, made orthogonal by Löwdin's method, and our own script averages over energy, so counts and shares are approximate.", "A shell's centre is the mean energy of the middle 80% of its filled states, over all its element's atoms, and its marks are the means around their 10% and 90% points. Its count includes its share of the bonds, so a formally empty shell has one too.", "What a shell has below the lowest energy that is counted, as in the 2s bands of N, O and F, is left out, so its count can be short.", "Energies are from the valence-band top, and states are counted down to −12 eV. A shell may have gaps between its marks, so its centre is a mean and needn't be a level. Weight in a distant band can pull a mark far out, and the centre too.", "The shares of the highest filled and the lowest empty state are means over any states that are degenerate with them. Those within 0.3 eV can differ, since a flatter band nearby can outweigh that state.", "The rest of the states lies in shells that aren't named, such as most elements' outer s, or in no orbital, as between the atoms.", "These states are calculated without spin–orbit coupling, which would split I 5p.", "The remaining notes are on the crystal's structure and ground state.", "In a crystal of molecules, the gap in r²SCAN+rVV10 was typically 35 to 45% narrower than by G₀W₀ in our tests."], "structure": {"cell": {"a": 7.305, "b": 9.159, "c": 9.814, "alpha": 75.15, "beta": 85.22, "gamma": 79.27}, "sites": [["C", "2i", 0.0076, 0.1243, 0.3031], ["C", "2i", 0.0396, 0.1782, 0.9062], ["C", "2i", 0.0263, 0.696, 0.3802], ["C", "2i", 0.043, 0.603, 0.7888], ["C", "2i", 0.0811, 0.2559, 0.2285], ["C", "2i", 0.1392, 0.775, 0.1427], ["C", "2i", 0.1553, 0.2571, 0.666], ["C", "2i", 0.1885, 0.195, 0.8087], ["C", "2i", 0.1761, 0.7117, 0.2834], ["C", "2i", 0.1758, 0.8599, 0.6474], ["C", "2i", 0.2243, 0.6016, 0.736], ["C", "2i", 0.3333, 0.3857, 0.1094], ["C", "2i", 0.384, 0.1007, 0.2035], ["H", "2i", -0.0013, 0.4956, 0.8416], ["H", "2i", 0.0604, 0.1301, 1.0178], ["H", "2i", 0.0525, 0.6469, 0.491], ["H", "2i", 0.0917, 0.011, 0.3232], ["H", "2i", 0.2319, 0.9609, 0.5889], ["H", "2i", 0.2457, 0.4585, 0.0245], ["H", "2i", 0.3299, 0.1594, 0.845], ["H", "2i", 0.3183, 0.6762, 0.3174], ["H", "2i", 0.3198, 0.493, 0.7496], ["H", "2i", 0.3371, 0.0192, 0.1551], ["H", "2i", 0.3437, 0.4517, 0.1863], ["H", "2i", 0.3948, 0.0491, 0.3168], ["H", "2i", 0.4719, 0.3543, 0.065], ["H", "2i", 0.5221, 0.1185, 0.1602], ["N", "2i", 0.2588, 0.2469, 0.175], ["N", "2i", 0.294, 0.7263, 0.6659], ["I", "2i", 0.3823, 0.277, 0.5177], ["F", "2i", 0.2851, 0.7919, 0.0483]], "relaxed_in": "r²SCAN+rVV10", "starting_structure": "a measured one from the Crystallography Open Database"}, "values": {"filled_shells": {"C 2p": {"electrons_per_atom": 2.8, "centre_eV": -5.28, "lower_mark_eV": -9.4, "upper_mark_eV": -1.6}, "H 1s": {"electrons_per_atom": 0.7, "centre_eV": -5.93, "lower_mark_eV": -9.8, "upper_mark_eV": -3.3}, "N 2p": {"electrons_per_atom": 3.3, "centre_eV": -4.13, "lower_mark_eV": -8.7, "upper_mark_eV": -0.2}, "I 5p": {"electrons_per_atom": 4.9, "centre_eV": -1.83, "lower_mark_eV": -4.5, "upper_mark_eV": -0.7}, "F 2p": {"electrons_per_atom": 5.2, "centre_eV": -6.56, "lower_mark_eV": -9.6, "upper_mark_eV": -3.8}}, "shares_within_0.3_eV_of_the_valence_band_top_percent": {"N 2p": 55, "C 2p": 31, "H 1s": 11, "I 5p": 2, "the rest": 2}, "shares_within_0.3_eV_of_the_conduction_band_bottom_percent": {"C 2p": 87, "H 1s": 2, "N 2p": 2, "I 5p": 1, "the rest": 8}, "shares_of_the_highest_filled_state_percent": {"N 2p": 55, "C 2p": 30, "H 1s": 11, "I 5p": 1, "the rest": 2}, "shares_of_the_lowest_empty_state_percent": {"C 2p": 86, "H 1s": 2, "I 5p": 1, "N 2p": 1, "the rest": 9}}, "ground_state": {"method": "r²SCAN+rVV10", "program": "our DFT code", "energy_above_hull_meV_per_atom": 258, "magnetic_order": "none"}, "run_times": {"this_property": ["Our DFT code, r²SCAN+rVV10 single point with density of states (62 atoms, 36 k-points, 336-point k-mesh for the density of states): 1.9 min on 16 vCPUs (AMD EPYC)."]}}